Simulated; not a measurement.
{"formula": "Mn2Co3Ga", "space_group": "P-3m1", "property": "relaxed structure and formation energy", "method": {"name": "r²SCAN", "program": "dft", "known_error": "On magnetic metals in our tests, it missed measured formation enthalpies by 0.08 eV per atom and volumes by 2% on average. Its competing phases and elements may have used one too. Put on one zero, their energies agreed within 0.13 meV per atom in nine of ten, but about one magnetic run in fifty ended in another state."}, "notes": ["A learned potential took the relaxation's first steps, and DFT finished it. No distortion of lower symmetry was looked for, except any that an order of spins or orbitals brings, so the crystal may be unstable against one.", "The hull is built from a list of measured and predicted phases of these elements, in the same method. Most of those were relaxed by a learned potential and then loosely by DFT, which in a few left the potential's cell as it was.", "In our tests the cohesive energies of 22 transition metals missed by 0.4 eV per atom on average, and a compound carries its elements' errors in proportion.", "The states at the Fermi level are averaged over about 0.1 eV.", "A label such as Mn1 counts that element's sites, in the structure's order.", "The formation energy is relative to antiferromagnetic δ-Mn (lower in r²SCAN than its usual form), ferromagnetic fcc Co (lower in r²SCAN than its usual form) and α-Ga.", "r²SCAN puts the magnetic metals Cr, Fe and Co too low in energy beside many of their compounds, so one that has been made can seem unstable, most of all where that element is among its competing phases. In our tests, the formation energies of CoSb, Co₂P, Zr₂Co, HfCo₂, FeGe, FeSi and Cr₃Si lay about 0.1 to 0.2 eV per atom above measured ones, but those of Pt's alloys with Cr or Fe (CrPt₃, FePt, FePt₃ and Fe₃Pt) lay about as far below.", "r²SCAN can give a metal moments that are too large, or that the real one lacks, and can choose the wrong order.", "r²SCAN's large moments on Mn made several metals' volumes over 5% too large in our tests."], "caution": "Some of these results are doubtful; see the notes after them.", "values": {"formation_energy_eV_per_atom": -0.188, "energy_above_hull_meV_per_atom": 25, "cohesive_energy_eV_per_atom": 4.1, "band_gap_eV": 0.0, "states_at_fermi_level_per_eV_per_atom": 0.6, "unenhanced_sommerfeld_coefficient_mJ_per_K2_per_mol_of_atoms": 1.41, "density_g_per_cm3": 8.49, "volume_Å3_per_atom": 11.62, "magnetic_order": "antiferromagnetic", "kind_of_order_is_decided_in_this_method": false, "net_moment_μB_per_formula_unit": 0.0, "dimensions_of_bonding": 3, "is_polar": false, "nearest_neighbours_Å": {"Mn–Co": 2.45, "Co–Ga": 2.47}, "neighbours": {"Mn1": "8 Co (6 at 2.47 and 2 at 2.48 Å) and 6 Mn at 2.84 Å", "Mn2": "8 Co at 2.47 Å and 6 Ga at 2.86 Å", "Mn3": "8 Co at 2.45 to 2.49 Å, 3 Mn at 2.84 Å and 3 Ga at 2.86 Å", "Co1": "3 Ga at 2.47 Å, 5 Mn (1 at 2.47 and 4 at 2.48 Å) and 6 Co (3 at 2.85 and 3 at 2.86 Å)", "Co2": "4 Ga (3 at 2.47 and 1 at 2.49 Å), 4 Mn (3 at 2.47 and 1 at 2.49 Å) and 6 Co (3 at 2.85 and 3 at 2.86 Å)", "Co3": "7 Mn (1 at 2.45 and 6 at 2.47 Å), 1 Ga at 2.47 Å and 6 Co (3 at 2.84 and 3 at 2.86 Å)", "Ga": "8 Co (7 at 2.47 and 1 at 2.49 Å) and 6 Mn at 2.86 Å"}, "lowest_mixture_of_other_formulas": [{"formula": "Mn4Co11Ga5", "space_group": "R-3m", "share_of_atoms": 0.667, "formation_energy_eV_per_atom": -0.213, "structure_is_by_analogy": true}, {"formula": "Mn2Co", "space_group": "I4/mmm", "share_of_atoms": 0.267, "formation_energy_eV_per_atom": -0.227, "structure_is_from": "our own calculations"}, {"formula": "MnCo2", "space_group": "Cmmm", "share_of_atoms": 0.067, "formation_energy_eV_per_atom": -0.151, "structure_is_from": "our own calculations"}], "energy_above_that_mixture_meV_per_atom": 25}, "structure": {"cell": {"a": 4.033, "c": 9.898}, "sites": [["Mn", "1a", 0, 0, 0], ["Mn", "1b", 0, 0, 0.5], ["Mn", "2d", "1/3", "2/3", 0.1649], ["Co", "2c", 0, 0, 0.2504], ["Co", "2d", "1/3", "2/3", 0.416], ["Co", "2d", "1/3", "2/3", 0.9175], ["Ga", "2d", "1/3", "2/3", 0.6675]], "relaxed_in": "r²SCAN", "before_relaxation": {"source": "a guess, made by putting other elements into another crystal's structure, and relaxing or resizing it with learned potentials", "space_group": "P-3m1", "cell": {"a": 4.02, "c": 9.865}, "sites": [["Mn", "1a", 0, 0, 0], ["Mn", "1b", 0, 0, 0.5], ["Mn", "2d", "1/3", "2/3", 0.1679], ["Co", "2c", 0, 0, 0.2478], ["Co", "2d", "1/3", "2/3", 0.4181], ["Co", "2d", "1/3", "2/3", 0.9189], ["Ga", "2d", "1/3", "2/3", 0.6675]]}}, "notes_on_the_results": {"notes": ["Another structure of this formula, one from Alexandria in space group Cmmm, lies 20 meV per atom above the crystal.", "The relaxed crystal is itself among the listed phases, one built by analogy with a form of Fe₂Co₃Ga.", "The magnetic order is undecided, since the lowest states are too close to rank with confidence.", "In its magnetic order, a distortion shifts atoms by up to 0.06 Å, which is averaged out in the structure that is given."]}, "run_times": {"relaxation_and_ground_state": ["The learned potential PET-OMat, first guess at the structure, which DFT may not use (12 atoms): 10 s on 4 vCPUs (Intel Xeon).", "r²SCAN single point, 6 runs (12 atoms, spin-polarised): from 17 s (243 k-points, light settings) to 27 s (72 k-points) on 4 vCPUs (AMD EPYC), summing to 2.2 min.", "r²SCAN single point, 17 runs (spin-polarised): from 15 s (12 atoms, 576 k-points) to 42 s (48 atoms, 72 k-points, light settings) on 16 vCPUs, summing to 6.4 min.", "r²SCAN relaxation, 5 runs (spin-polarised): from 14 s (12 atoms, 243 k-points, 5 steps) to 52 s (24 atoms, 144 k-points, 7 steps) on 16 vCPUs (AMD EPYC), summing to 2.4 min.", "r²SCAN single point, 8 runs (12 atoms, 243 k-points, spin-polarised, light settings): 67 s to 2.0 min each on 16 vCPUs (AMD EPYC), summing to 12 min.", "r²SCAN single point, 15 runs (12 atoms, 243 k-points, spin-polarised, light settings): 46 s to 6.7 min each on 4 vCPUs (AMD EPYC), summing to 61 min.", "r²SCAN single point, 11 runs (24 atoms, 144 k-points, spin-polarised, light settings): 3.6 to 10 min each on 32 vCPUs (AMD EPYC), summing to 56 min.", "r²SCAN single point, with its SCF unconverged, 11 runs (24 atoms, 144 k-points, spin-polarised, light settings): 4.2 to 6.0 min each on 16 vCPUs (AMD EPYC), summing to 58 min.", "r²SCAN single point with band energies (24 atoms, 288 k-points, bands at 115 k-points, spin-polarised): 1.7 min on 16 vCPUs (AMD EPYC).", "Together these used 56 vCPU-hours."]}}